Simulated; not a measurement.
{"series": "Ir(hfac)(CO)* → Ir(hfac)* + CO* (hfac is hexafluoroacetylacetonate, C5HO2F6), on the clean faces of conductors", "what_changes": "the face", "about": "These values are gathered from the members' own records, and the series may have further members that aren't given here. A pair of members is compared in the methods that have both. The methods disagree on it if two put it in opposite orders, each by more than any stated margin, and it's otherwise too close to tell if one is within that margin. Signs are counted likewise. A percentage is null where the mean size is within the margin. Agreement between methods doesn't show that they're right.", "quantities": [{"quantity": "the reaction's energy, in eV", "methods_and_checks": ["Plane-wave PAW DFT. rev-vdW-DF2 made the structures and vibrations, from starts that learned potentials proposed, and r²SCAN+rVV10, optB88-vdW and RPBE are single points on those structures. optB88-vdW is close kin to rev-vdW-DF2, so their agreement shows little, and RPBE has no dispersion, so it binds large fragments too weakly. A star marks what is adsorbed. Each fragment is alone in its cell on a clean face, where a film that grows is crowded and rough. Energies are electronic, with no zero-point energy unless they say so. Against 9 binding energies of H, O and small molecules on Ru, Rh and Ir, derived from measurements, the mean absolute error was 0.33 eV (29% of the mean size) in rev-vdW-DF2, 0.49 (43%) in r²SCAN+rVV10, 0.33 (29%) in optB88-vdW and 0.29 (25%) in RPBE. In rev-vdW-DF2, all of them were too strong. RPBE's error is mostly that of NH₃ and two alkanes, which it binds too weakly or not at all. In rev-vdW-DF2, 7 differences between them of over 0.2 eV (0.61 on average) were 25% off, and 100% had the right sign. So rev-vdW-DF2 missed our pass mark (0.2 eV and 25%, with differences under 50% off and 85% right in sign). Trends between faces are barely tested. No measured case had a halogen, a precursor or a large ligand, or was on Mo or a compound. In all 26 whole reactions that were checked against tabulated enthalpies (of metal halides, carbonyls and RuO₄), all four methods put the way from the gaseous precursor to the film too far uphill, by a mean 1.6 to 1.9 eV a molecule (47% to 57% of the mean size). Their spread doesn't show this error, and how it's shared among the steps is unknown."], "members": [{"member": "Ir(100)", "note": "Ir(hfac)(CO)* is 0.28 eV higher in rev-vdW-DF2 in the lowest pose found with no bond past the usual limit.", "rev-vdW-DF2": 0.02, "r²SCAN+rVV10": -0.07, "optB88-vdW": 0.02, "RPBE": 0.12}, {"member": "Ir(111)", "rev-vdW-DF2": -0.08, "r²SCAN+rVV10": 0.15, "optB88-vdW": -0.07, "RPBE": -1.31}, {"member": "Ir(211)", "rev-vdW-DF2": -0.4, "r²SCAN+rVV10": -0.5, "optB88-vdW": -0.36, "RPBE": -0.75}], "agreement": {"margin": 0.05, "all methods but RPBE": {"on_each_member's_sign": {"agree": 1, "disagree": 1, "too_close_to_tell": 1}, "on_each_pair's_order": {"agree": 2, "disagree": 1}}, "all methods": {"on_each_member's_sign": {"agree": 1, "disagree": 2}, "on_each_pair's_order": {"agree": 1, "disagree": 2}}, "r²SCAN+rVV10 against rev-vdW-DF2": {"on_each_member's_sign": {"agree": 1, "disagree": 1, "too_close_to_tell": 1}, "on_each_pair's_order": {"agree": 2, "disagree": 1}, "mean_difference": 0.0133, "mean_absolute_difference_as_percent_of_the_mean_size": 84.0, "mean_absolute_difference_in_changes_between_members_as_percent_of_their_mean_size": 78.6}, "optB88-vdW against rev-vdW-DF2": {"on_each_member's_sign": {"agree": 2, "disagree": 0, "too_close_to_tell": 1}, "on_each_pair's_order": {"agree": 3, "disagree": 0}, "mean_difference": 0.0167, "mean_absolute_difference_as_percent_of_the_mean_size": 10.0, "mean_absolute_difference_in_changes_between_members_as_percent_of_their_mean_size": 9.5}, "RPBE against rev-vdW-DF2": {"on_each_member's_sign": {"agree": 2, "disagree": 0, "too_close_to_tell": 1}, "on_each_pair's_order": {"agree": 2, "disagree": 1}, "mean_difference": -0.493, "mean_absolute_difference_as_percent_of_the_mean_size": 336.0, "mean_absolute_difference_in_changes_between_members_as_percent_of_their_mean_size": 316.7}}}, {"quantity": "the barrier, as the rise from the reactants to the highest of them, the top and the products, in eV", "methods_and_checks": ["Plane-wave PAW DFT. rev-vdW-DF2 made the structures and vibrations, from starts that learned potentials proposed, and r²SCAN+rVV10, optB88-vdW and RPBE are single points on those structures. optB88-vdW is close kin to rev-vdW-DF2, so their agreement shows little, and RPBE has no dispersion, so it binds large fragments too weakly. A star marks what is adsorbed. Each fragment is alone in its cell on a clean face, where a film that grows is crowded and rough. Energies are electronic, with no zero-point energy unless they say so. Against 15 barriers of small molecules on Ru, Rh, Ir and NiAl, derived from measurements (three are those of functionals that match molecular beams, one of them RPBE), the mean absolute error was 0.41 eV (46% of the mean size) in rev-vdW-DF2, 0.50 (55%) in r²SCAN+rVV10, 0.35 (39%) in optB88-vdW and 0.16 (18%) in RPBE. On average rev-vdW-DF2 put the 7 from the gas 0.56 eV (77%) too low, the 5 splittings on the surface 0.29 eV (31%) too low and the 3 recombinations 0.28 eV (22%) too high. In rev-vdW-DF2, 29 differences between them of over 0.2 eV (0.87 on average) were 58% off, and 86% had the right sign. So rev-vdW-DF2 missed our pass mark (0.2 eV and 25%, with differences under 50% off and 85% right in sign). RPBE met it. Trends between faces are barely tested. No measured case had a halogen, a precursor or a large ligand, or was on Mo or a silicide. In all 26 whole reactions that were checked against tabulated enthalpies (of metal halides, carbonyls and RuO₄), all four methods put the way from the gaseous precursor to the film too far uphill, by a mean 1.6 to 1.9 eV a molecule (47% to 57% of the mean size). Their spread doesn't show this error, and how it's shared among the steps is unknown."], "members": [{"member": "Ir(100)", "note": "Ir(hfac)(CO)* is 0.28 eV higher in rev-vdW-DF2 in the lowest pose found with no bond past the usual limit. ", "rev-vdW-DF2": 0.42, "r²SCAN+rVV10": 0.46, "optB88-vdW": 0.38, "RPBE": 0.43}, {"member": "Ir(111)", "rev-vdW-DF2": 0.44, "r²SCAN+rVV10": 0.65, "optB88-vdW": 0.43, "RPBE": 0.0}, {"member": "Ir(211)", "rev-vdW-DF2": 0.23, "r²SCAN+rVV10": 0.27, "optB88-vdW": 0.19, "RPBE": 0.0}], "agreement": {"margin": 0.05, "all methods but RPBE": {"on_each_member's_sign": {"agree": 3, "disagree": 0}, "on_each_pair's_order": {"agree": 2, "disagree": 0, "too_close_to_tell": 1}}, "all methods": {"on_each_member's_sign": {"agree": 1, "disagree": 0, "too_close_to_tell": 2}, "on_each_pair's_order": {"agree": 1, "disagree": 1, "too_close_to_tell": 1}}, "r²SCAN+rVV10 against rev-vdW-DF2": {"on_each_member's_sign": {"agree": 3, "disagree": 0}, "on_each_pair's_order": {"agree": 2, "disagree": 0, "too_close_to_tell": 1}, "mean_difference": 0.0967, "mean_absolute_difference_as_percent_of_the_mean_size": 26.6, "mean_absolute_difference_in_changes_between_members_as_percent_of_their_mean_size": 81.0}, "optB88-vdW against rev-vdW-DF2": {"on_each_member's_sign": {"agree": 3, "disagree": 0}, "on_each_pair's_order": {"agree": 2, "disagree": 0, "too_close_to_tell": 1}, "mean_difference": -0.03, "mean_absolute_difference_as_percent_of_the_mean_size": 8.3, "mean_absolute_difference_in_changes_between_members_as_percent_of_their_mean_size": 14.3}, "RPBE against rev-vdW-DF2": {"on_each_member's_sign": {"agree": 1, "disagree": 0, "too_close_to_tell": 2}, "on_each_pair's_order": {"agree": 1, "disagree": 0, "too_close_to_tell": 2}, "mean_difference": -0.22, "mean_absolute_difference_as_percent_of_the_mean_size": 62.4, "mean_absolute_difference_in_changes_between_members_as_percent_of_their_mean_size": 214.3}}}]}